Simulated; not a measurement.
{"series": "Capture at the levels of Be_Ga–Ga_As in zinc-blende GaAs", "what_changes": "the charge", "about": "These values are gathered from the members' own records, and the series may have further members that aren't given here. A pair of members is compared in the methods that have both. The methods disagree on it if two put it in opposite orders, each by more than any stated margin, and it's otherwise too close to tell if one is within that margin. Signs are counted likewise. A percentage is null where the mean size is within the margin. Agreement between methods doesn't show that they're right.", "quantities": [{"quantity": "the level above the valence band, in eV", "methods_and_checks": ["DFT, in supercells of 120 to 224 sites, with the screened hybrid HSE06, r²SCAN with 1/ε∞ of exact exchange (DD-r²SCAN), the middle-range hybrid HISS and plain r²SCAN. Each has its own band edges and its own curves, along the line between the two charges' minima. A small v is a vacancy. HSE06's levels passed their lab check, missing 55 measured ones, mostly in Si, Ge and GaN, by 0.13 eV on average (10% of the gap), while HISS's and r²SCAN's failed it. HSE06's differences within a host missed by 0.14 eV, nearly their own mean size, its only three in oxides were about 0.4 eV too shallow, and no gate oxide or silicon nitride was checked."], "members": [{"member": "(+1/0)", "note": "Its own record has further notes. It's outside the gap in HSE06, DD-r²SCAN and r²SCAN.", "HSE06": -0.06, "DD-r²SCAN": -0.18, "r²SCAN": -0.37}, {"member": "(0/-1)", "HSE06": 0.36, "DD-r²SCAN": 0.36, "HISS": 0.44, "r²SCAN": 0.21}, {"member": "(-1/-2)", "note": "Its own record has further notes.", "HSE06": 1.2, "DD-r²SCAN": 1.14, "HISS": 1.45, "r²SCAN": 0.91}], "agreement": {"margin": 0.03, "all methods": {"on_each_member's_sign": {"agree": 3, "disagree": 0}, "on_each_pair's_order": {"agree": 3, "disagree": 0}}, "DD-r²SCAN against HSE06": {"on_each_member's_sign": {"agree": 3, "disagree": 0}, "on_each_pair's_order": {"agree": 3, "disagree": 0}, "mean_difference": -0.06, "mean_absolute_difference_as_percent_of_the_mean_size": 11.1, "mean_absolute_difference_in_changes_between_members_as_percent_of_their_mean_size": 9.5}, "r²SCAN against HSE06": {"on_each_member's_sign": {"agree": 3, "disagree": 0}, "on_each_pair's_order": {"agree": 3, "disagree": 0}, "mean_difference": -0.25, "mean_absolute_difference_as_percent_of_the_mean_size": 46.3, "mean_absolute_difference_in_changes_between_members_as_percent_of_their_mean_size": 12.7}, "HISS against HSE06": {"on_each_member's_sign": {"disagree": 0}, "on_each_pair's_order": {"disagree": 0}, "mean_difference": 0.165, "mean_absolute_difference_as_percent_of_the_mean_size": 21.2, "mean_absolute_difference_in_changes_between_members_as_percent_of_their_mean_size": 20.2}}}, {"quantity": "the mean of the two charges' relaxation energies, in eV", "methods_and_checks": ["DFT, in supercells of 120 to 224 sites, with the screened hybrid HSE06, r²SCAN with 1/ε∞ of exact exchange (DD-r²SCAN), the middle-range hybrid HISS and plain r²SCAN. Each has its own band edges and its own curves, along the line between the two charges' minima. A small v is a vacancy. These missed their lab check: 20 in HSE06, mostly in GaN, were too large by 0.17 eV on average (53% of their mean), as an offset and not a factor, though changes within a host were good to 28%."], "members": [{"member": "(+1/0)", "note": "Its own record has further notes. HSE06's, DD-r²SCAN's and r²SCAN's rest on an extended curve."}, {"member": "(0/-1)", "note": "DD-r²SCAN's and r²SCAN's rest on an extended curve."}, {"member": "(-1/-2)", "note": "Its own record has further notes."}]}, {"quantity": "the classical barrier to capturing an electron, in eV, where the level is in the gap and the curves give one under 2.5", "methods_and_checks": ["DFT, in supercells of 120 to 224 sites, with the screened hybrid HSE06, r²SCAN with 1/ε∞ of exact exchange (DD-r²SCAN), the middle-range hybrid HISS and plain r²SCAN. Each has its own band edges and its own curves, along the line between the two charges' minima. A small v is a vacancy. These missed their lab check: half of 16 in HSE06 were 0.12 to 2.3 eV where the measured activation energy is under 0.09, so a high one doesn't show that the real capture is slow."], "members": [{"member": "(+1/0)", "note": "Its own record has further notes."}, {"member": "(0/-1)"}, {"member": "(-1/-2)", "note": "Its own record has further notes.", "HSE06": 0.08, "DD-r²SCAN": 0.07, "HISS": 0.06}]}]}